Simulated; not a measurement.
{"material": "amorphous SiO₂/largely crystalline HfO₂ with an oxide layer of 50% Be and 50% Cs", "family": "dipole layers between amorphous silica and largely crystalline hafnia", "design": {"dopant": "Cs", "codopant": "Be", "share": 50}, "added_cations_1e14_per_cm2": {"Be": 3.63, "Cs": 3.63}, "method": "Learned potentials made this structure. NEP89 quenched the two films, and PET-MAD relaxed them, and then, with every mass set to 25 u, melted the middle of the stack at 5000 K, held it at 3200 K for 4.5 ps, cooled it to 1400 K in 9 ps and then to 100 K, and relaxed it. r²SCAN at 500 eV (PAW, Γ point, dipole correction) then relaxed it for up to 12 steps, towards 0.12 eV/Å. Atoms tagged 0 stayed where the potentials put them, and those tagged 2 moved as one body. The undoped stacks' and crystalline oxides' values were calculated beforehand in the DFT code, with the same PAW files. A threshold shift is the vacuum step of a blank, which is the same stack with a layer of HfO₂, less this stack's.", "check_against_measurements": "This method missed its check: for six elements, differences between mean shifts were 0.32 V off, where 0.25 was allowed and predicting no change gives 0.44. That supports a large change's direction, and not its size. The other quantities are unchecked. No measured shift was compared for Be. No measured shift was compared for Cs.", "limits": "There is no silicon channel, gate metal or fixed charge, and the layer was put at the interface by hand. The potentials have no explicit long-range electrostatics. PET-MAD's energies favour large dipoles more than r²SCAN's do, so it probably exaggerates differences between layers. The slab's free faces can set its gap. The melt's height is fixed by an assumed volume for each oxide, which the added thickness mostly repeats.", "note": "This is one small glass. Its step scatters from glass to glass by 0.6 to 1.2 V, depending on the layer, so only the mean of many is a prediction. A state's shares are as the DFT code divides it among the atoms, and another division would give other shares.", "zero_of_the_shifts": "The blank only adds HfO₂ to HfO₂, which should shift nothing, yet its vacuum step lies 0.26 ± 0.05 V from that of the stack with no layer, for an unknown cause. So the zero of these shifts is unsure by about that much, and those from the blank were mostly more negative than the measured ones.", "threshold_shift_of_all_cells_V": {"mean": -1.373, "standard_error": 0.101, "cells": 124, "mean_from_the_stack_with_no_layer": -1.105}, "r2SCAN": {"vacuum_step_hafnia_less_silica_eV": 0.063, "slab_gap_eV": 3.971, "highest_filled_state_shares": {"O": 0.95, "Si": 0.0, "Hf": 0.05, "Cs": 0.0, "Be": 0.0}, "lowest_empty_state_shares": {"O": 0.66, "Si": 0.29, "Hf": 0.0, "Cs": 0.04, "Be": 0.01}, "threshold_shift_V": -1.703, "largest_force_left_eV_per_angstrom": 0.592, "dopants": {"Be": {"effective_coordination_number": 3.22, "oxygen_bond_angstrom": 1.579, "share_of_its_oxygens_on_Si": 0.62, "share_of_its_oxygens_on_Hf": 0.62}, "Cs": {"effective_coordination_number": 6.52, "oxygen_bond_angstrom": 3.133, "share_of_its_oxygens_on_Si": 0.73, "share_of_its_oxygens_on_Hf": 0.46}}, "Si_O_Si_bridges": 42, "oxygens_on_one_Si": 12, "O_O_bonds": 0}, "HSE06_on_that_structure": {"vacuum_step_hafnia_less_silica_eV": -0.045, "slab_gap_eV": 5.013}, "structure_from_the_learned_potentials": {"cell_angstrom": [10.5, 10.5, 29.0], "elements": "O O Si O Si O Si O O O O Si O Si O O Si O O O O O O Si O O O O Si O O O Si Si Si O O Si O O Si O Si O O Si Si O O Si O Si Si O Si Si O O O O O O O O O O O Si O O Si Si O O Hf Hf O O O Hf Hf O O O O Hf Hf O Hf O Hf Hf O O O O O O O Hf Hf O O O O O O O O O Hf Hf O O O Hf Hf O O Hf O Hf O O O O Hf O Hf Hf O Hf Hf O O O O O Hf O Hf O O O Cs Be O O Cs Cs Be O O Cs Be O O Be", "tags": "00001100111011010101000000110000100001011011001110101111010001100100101011122122111212212221211121221111211112211212122221222111222112221212122111111111111111", "positions_angstrom": [[2.664, 7.051, 7.514], [5.564, 3.476, 7.986], [6.219, 0.589, 7.016], [2.446, 10.055, 8.926], [4.225, 6.561, 12.959], [9.564, 1.63, 10.038], [6.163, 3.412, 6.485], [1.375, 8.033, 5.482], [6.5, 3.729, 12.362], [7.226, 7.223, 10.234], [0.468, 7.948, 13.094], [8.824, 4.387, 7.303], [2.858, 7.233, 12.48], [5.23, 4.174, 11.499], [7.292, 1.156, 8.128], [0.8, 5.789, 11.621], [5.41, 6.345, 5.992], [4.331, 7.265, 9.747], [6.736, 7.254, 5.683], [10.461, 9.791, 10.174], [0.376, 8.959, 7.733], [8.032, 5.595, 7.983], [9.531, 3.603, 8.544], [0.558, 3.048, 8.566], [3.46, 4.846, 8.564], [6.916, 9.828, 6.281], [5.764, 5.226, 10.371], [7.198, 2.699, 10.229], [0.179, 8.973, 6.135], [4.008, 6.889, 5.298], [3.392, 2.081, 8.586], [5.607, 4.732, 5.668], [10.286, 4.999, 10.609], [7.649, 8.38, 6.473], [3.836, 6.4, 8.442], [9.908, 4.815, 6.163], [5.872, 1.86, 6.019], [9.548, 0.294, 11.014], [5.21, 6.528, 7.59], [1.548, 7.976, 10.338], [10.201, 0.252, 14.231], [7.77, 8.082, 8.084], [5.703, 6.81, 10.542], [9.679, 6.334, 9.694], [9.162, 8.438, 5.836], [3.307, 0.58, 7.964], [8.259, 6.815, 9.016], [9.985, 0.386, 12.568], [9.021, 4.407, 11.398], [0.934, 4.253, 6.057], [4.195, 4.976, 12.493], [4.21, 3.451, 8.85], [7.939, 1.465, 9.616], [7.776, 5.264, 16.481], [1.09, 9.124, 9.24], [9.404, 5.294, 16.336], [0.987, 2.714, 5.436], [4.412, 3.181, 10.492], [1.383, 4.032, 7.587], [1.86, 5.415, 5.424], [4.829, 0.07, 7.712], [0.842, 3.796, 10.037], [1.185, 0.536, 14.83], [2.594, 0.757, 6.509], [7.766, 3.491, 6.504], [9.817, 3.845, 15.718], [0.278, 0.039, 5.628], [2.464, 6.873, 5.894], [5.421, 7.3, 12.063], [0.528, 1.597, 7.817], [1.327, 7.32, 11.902], [1.073, 1.298, 6.287], [4.951, 3.501, 20.131], [4.636, 6.746, 14.478], [9.048, 5.195, 19.574], [2.433, 8.692, 23.282], [0.962, 8.695, 21.888], [6.803, 10.078, 16.103], [8.933, 8.703, 21.681], [2.435, 1.69, 23.281], [8.83, 8.585, 19.51], [10.174, 10.388, 20.056], [7.539, 4.127, 19.074], [1.287, 10.443, 23.702], [10.172, 6.558, 15.571], [2.434, 5.188, 23.279], [10.35, 3.441, 22.166], [2.513, 5.981, 16.628], [7.687, 5.194, 23.266], [3.732, 6.941, 23.651], [5.097, 6.942, 22.176], [3.856, 1.939, 19.41], [3.731, 10.441, 23.656], [10.122, 5.541, 17.828], [7.605, 9.973, 18.536], [2.453, 6.693, 19.202], [8.934, 1.692, 21.684], [5.325, 1.852, 18.011], [0.966, 5.191, 21.883], [5.095, 10.442, 22.178], [3.708, 5.127, 19.593], [9.645, 9.325, 14.886], [5.249, 5.601, 18.168], [2.676, 3.57, 19.043], [3.679, 8.696, 21.695], [10.179, 0.942, 17.427], [7.539, 7.03, 19.281], [4.532, 10.373, 19.758], [5.011, 4.167, 16.004], [6.209, 8.694, 21.882], [5.098, 3.441, 22.175], [1.072, 7.188, 17.496], [10.208, 3.439, 19.965], [6.211, 1.69, 21.889], [10.103, 7.012, 20.044], [10.352, 6.943, 22.164], [3.587, 8.468, 19.514], [8.984, 6.946, 23.634], [6.541, 10.44, 23.7], [7.686, 8.694, 23.267], [8.937, 5.194, 21.681], [6.561, 3.734, 17.434], [1.287, 3.442, 23.702], [8.982, 10.445, 23.644], [3.683, 1.689, 21.695], [7.723, 2.387, 16.657], [1.922, 10.298, 16.718], [3.84, 10.426, 16.611], [7.689, 1.691, 23.271], [10.349, 10.445, 22.168], [3.731, 3.438, 23.651], [5.635, 10.264, 17.685], [0.244, 1.566, 19.206], [6.211, 5.194, 21.881], [6.542, 3.446, 23.697], [1.289, 6.94, 23.697], [4.903, 6.966, 20.157], [8.982, 3.444, 23.637], [4.408, 5.953, 16.324], [3.683, 5.188, 21.695], [8.709, 10.174, 16.707], [0.965, 1.694, 21.886], [6.543, 6.944, 23.695], [9.708, 8.59, 17.67], [4.895, 10.291, 10.983], [9.002, 2.54, 15.832], [7.918, 0.098, 10.657], [1.382, 8.464, 15.896], [8.021, 6.609, 13.501], [1.646, 3.867, 14.134], [0.245, 8.032, 14.779], [5.078, 8.265, 18.078], [9.124, 1.242, 14.942], [5.678, 1.697, 14.494], [7.711, 3.619, 11.338], [2.08, 1.092, 18.588], [2.023, 8.925, 18.276], [5.977, 6.954, 18.927]]}, "structure_after_r2SCAN": {"cell_angstrom": [10.5, 10.5, 29.0], "elements": "O O Si O Si O Si O O O O Si O Si O O Si O O O O O O Si O O O O Si O O O Si Si Si O O Si O O Si O Si O O Si Si O O Si O Si Si O Si Si O O O O O O O O O O O Si O O Si Si O O Hf Hf O O O Hf Hf O O O O Hf Hf O Hf O Hf Hf O O O O O O O Hf Hf O O O O O O O O O Hf Hf O O O Hf Hf O O Hf O Hf O O O O Hf O Hf Hf O Hf Hf O O O O O Hf O Hf O O O Cs Be O O Cs Cs Be O O Cs Be O O Be", "tags": "00001100111011010101000000110000100001011011001110101111010001100100101011122122111212212221211121221111211112211212122221222111222112221212122111111111111111", "positions_angstrom": [[2.664, 7.051, 7.514], [5.564, 3.476, 7.986], [6.219, 0.589, 7.016], [2.446, 10.055, 8.926], [4.207, 6.687, 12.853], [9.497, 1.594, 9.921], [6.163, 3.412, 6.485], [1.375, 8.033, 5.482], [6.513, 3.908, 12.302], [7.261, 7.215, 10.217], [0.409, 8.044, 12.854], [8.824, 4.387, 7.303], [2.816, 7.294, 12.355], [5.216, 4.29, 11.457], [7.292, 1.156, 8.128], [0.826, 5.75, 11.558], [5.41, 6.345, 5.992], [4.308, 7.366, 9.677], [6.736, 7.254, 5.683], [10.451, 9.743, 10.103], [0.376, 8.959, 7.733], [8.032, 5.595, 7.983], [9.531, 3.603, 8.544], [0.558, 3.048, 8.566], [3.46, 4.846, 8.564], [6.916, 9.828, 6.281], [5.688, 5.331, 10.295], [7.152, 2.692, 10.245], [0.179, 8.973, 6.135], [4.008, 6.889, 5.298], [3.392, 2.081, 8.586], [5.607, 4.732, 5.668], [10.301, 4.96, 10.573], [7.649, 8.38, 6.473], [3.836, 6.4, 8.442], [9.908, 4.815, 6.163], [5.872, 1.86, 6.019], [9.514, 0.265, 10.88], [5.21, 6.528, 7.59], [1.562, 7.93, 10.225], [10.146, 0.341, 13.992], [7.77, 8.082, 8.084], [5.695, 6.924, 10.452], [9.709, 6.317, 9.66], [9.162, 8.438, 5.836], [3.307, 0.58, 7.964], [8.284, 6.814, 9.007], [10.093, 0.446, 12.358], [9.022, 4.389, 11.332], [0.934, 4.253, 6.057], [4.202, 5.092, 12.478], [4.21, 3.451, 8.85], [7.847, 1.433, 9.635], [7.702, 5.523, 16.094], [1.096, 9.111, 9.194], [9.32, 5.414, 15.931], [0.987, 2.714, 5.436], [4.388, 3.257, 10.498], [1.383, 4.032, 7.587], [1.86, 5.415, 5.424], [4.829, 0.07, 7.712], [0.857, 3.74, 10.034], [1.123, 0.648, 14.592], [2.594, 0.757, 6.509], [7.766, 3.491, 6.504], [9.665, 3.998, 15.229], [0.278, 0.039, 5.628], [2.464, 6.873, 5.894], [5.379, 7.434, 11.949], [0.528, 1.597, 7.817], [1.291, 7.29, 11.77], [1.073, 1.298, 6.287], [4.776, 3.509, 19.696], [4.59, 7.151, 14.314], [8.908, 5.224, 19.132], [2.288, 8.728, 22.84], [0.818, 8.73, 21.447], [6.673, 10.217, 15.674], [8.789, 8.739, 21.239], [2.29, 1.726, 22.84], [8.712, 8.634, 19.119], [10.003, 10.381, 19.625], [7.475, 4.117, 18.543], [1.142, 10.479, 23.261], [10.121, 6.686, 15.245], [2.289, 5.224, 22.838], [10.206, 3.477, 21.724], [2.459, 6.224, 16.352], [7.543, 5.229, 22.824], [3.587, 6.976, 23.21], [4.952, 6.978, 21.734], [3.723, 2.002, 18.899], [3.586, 10.477, 23.215], [10.048, 5.547, 17.421], [7.396, 9.895, 18.113], [2.33, 6.749, 18.894], [8.789, 1.728, 21.242], [5.153, 1.86, 17.507], [0.821, 5.226, 21.441], [4.95, 10.478, 21.737], [3.573, 5.153, 19.153], [9.58, 9.406, 14.596], [5.198, 5.615, 17.894], [2.646, 3.653, 18.351], [3.535, 8.732, 21.254], [9.664, 1.179, 17.153], [7.464, 6.984, 18.929], [4.378, 10.402, 19.249], [4.909, 4.616, 15.618], [6.064, 8.729, 21.441], [4.953, 3.477, 21.734], [0.898, 7.29, 17.221], [10.106, 3.499, 19.554], [6.067, 1.726, 21.448], [10.023, 7.078, 19.562], [10.208, 6.978, 21.723], [3.452, 8.501, 19.12], [8.84, 6.981, 23.192], [6.396, 10.476, 23.259], [7.542, 8.729, 22.826], [8.792, 5.23, 21.239], [6.426, 4.014, 16.854], [1.142, 3.478, 23.261], [8.838, 10.481, 23.202], [3.538, 1.725, 21.254], [7.385, 2.717, 15.847], [1.891, 10.32, 16.375], [3.75, 10.446, 16.076], [7.544, 1.727, 22.83], [10.204, 10.481, 21.727], [3.587, 3.473, 23.21], [5.489, 10.297, 17.242], [0.01, 1.621, 18.834], [6.067, 5.229, 21.44], [6.397, 3.481, 23.255], [1.145, 6.975, 23.255], [4.823, 7.062, 19.728], [8.837, 3.48, 23.195], [4.336, 6.463, 16.149], [3.538, 5.224, 21.254], [8.561, 10.206, 16.329], [0.82, 1.729, 21.445], [6.398, 6.98, 23.254], [9.608, 8.66, 17.286], [3.385, 10.089, 11.912], [8.797, 2.714, 15.28], [7.88, 0.056, 10.634], [1.301, 8.542, 15.581], [8.023, 6.7, 13.172], [1.947, 3.8, 14.686], [0.17, 8.101, 14.505], [4.803, 8.24, 17.476], [9.037, 1.323, 14.604], [5.504, 1.854, 14.119], [7.695, 3.647, 11.304], [1.845, 1.19, 18.086], [1.878, 9.012, 17.971], [5.956, 6.794, 18.679]]}, "run_times": ["melt and quench of 2 cells with the learned potential PET-MAD, 64 runs (158 atoms): 2,095 to 4,221 s each on 4 vCPUs (AMD EPYC, Intel Xeon).", "r²SCAN relaxation, 125 runs (158 atoms): 93 to 1,151 s each on 16 vCPUs (AMD EPYC, Intel Xeon).", "HSE06 single point, 4 runs (158 atoms): 336 to 896 s each on 16 vCPUs (AMD EPYC, Intel Xeon)."]}